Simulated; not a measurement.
{"formula": "K2Am2Ti3O10", "space_group": "Fmm2", "property": "relaxed structure and formation energy", "method": {"name": "r²SCAN", "program": "dft", "known_error": "On compounds of Pa to Cm in our tests, with or without rVV10, it missed over 50 measured formation enthalpies by 0.07 to 0.08 eV per atom and 147 volumes by 2.2% on average."}, "notes": ["DFT took every step of the relaxation. No distortion of lower symmetry was looked for, except any that an order of spins or orbitals brings, so the crystal may be unstable against one.", "The values with spin–orbit coupling rest on a further run, with no atom moved and the spins started along c. All the others leave it out. With Pa to Cm we haven't tested the coupling's effect on the formation energy against measurement, and it can differ much between functionals and between programs.", "The hull is built from a list of measured and predicted phases of these elements, in the same method. Most of those were relaxed by a learned potential and then loosely by DFT, which in a few left the potential's cell as it was.", "In our tests the cohesive energies of 22 transition metals missed by 0.4 eV per atom on average, and a compound carries its elements' errors in proportion.", "In our tests the cohesive energies of Th to Cm missed by up to 1 eV per atom.", "The density takes Am's mass number as 243.", "A label such as Ti1 counts that element's sites, in the structure's order.", "Nearly all the compounds of Am from which the hull is built are copies of like elements' compounds, so a missing competing phase is likelier than usual.", "A partly filled 5f shell has several states in r²SCAN, and a calculation can end in one that is up to 0.1 eV per atom above the lowest, with another gap and another ranking of the magnetic orders. In our tests against measurement, r²SCAN bound trivalent americium too weakly, by about 0.8 eV for each Am atom, and tetravalent by 0.4. So it can make americium divalent where it really isn't.", "The moments on americium are the spins alone, without the orbital moment. In trivalent americium, the usual kind, the orbital moment cancels the spin, so americium may really have no moment.", "Americium has no stable isotope, so this crystal is radioactive.", "Its two gaps alone don't show whether spin–orbit coupling has inverted the bands.", "r²SCAN can choose the wrong magnetic order, or give one to a crystal that really has none."], "caution": "Some of these results are doubtful; see the notes after them.", "values": {"formation_energy_eV_per_atom": -3.109, "energy_above_hull_meV_per_atom": 13, "cohesive_energy_eV_per_atom": 5.98, "band_gap_eV": 0.26, "gap_is_direct": false, "least_direct_gap_eV": 0.28, "density_g_per_cm3": 6.54, "volume_Å3_per_atom": 12.96, "magnetic_order": "ferromagnetic", "kind_of_order_is_decided_in_this_method": false, "net_moment_μB_per_formula_unit": 12.0, "formation_energy_with_spin_orbit_eV_per_atom": -3.12, "band_gap_with_spin_orbit_eV": 0.16, "dimensions_of_bonding": 3, "is_polar": true, "nearest_neighbours_Å": {"Ti–O": 1.75, "Am–O": 2.49, "K–O": 2.75}, "neighbours": {"K": "9 O at 2.75 to 3.11 Å", "Am": "12 O at 2.49 to 3.04 Å [AmO₁₂ cuboctahedron]", "Ti1": "6 O (2 at 1.88, 2 at 1.90 and 2 at 2.00 Å) [TiO₆ octahedron, angles 80 to 100°]", "Ti2": "6 O (1 at 1.75 and 5 at 1.96 to 2.20 Å) [TiO₆ octahedron, uneven bonds, angles 76 to 102°]", "O1": "2 Ti at 1.90 and 2.20 Å (175° apart) and 4 Am (1 at 2.58, 2 at 2.75 and 1 at 2.92 Å)", "O2": "1 Ti at 1.75 Å and 5 K (3 at 2.75 and 2 at 2.76 Å)", "O3": "2 Ti at 1.88 and 2.00 Å (170° apart) and 4 Am (2 at 2.71 and 2 at 3.04 Å)", "O4": "2 Ti at 1.96 and 1.99 Å (157° apart), 2 Am at 2.49 and 2.52 Å and 2 K at 3.08 and 3.11 Å"}, "shortest_distances_of_other_pairs_Å": {"Am–Ti": 3.34, "K–Ti": 3.39, "K–K": 3.7, "Am–Am": 3.87, "Ti–Ti": 3.87, "K–Am": 4.0}, "lowest_mixture_of_other_formulas": [{"formula": "Am2TiO5", "space_group": "Pnma", "share_of_atoms": 0.471, "formation_energy_eV_per_atom": -3.355, "structure_is_by_analogy": true}, {"formula": "K2Ti3O7", "space_group": "P2_1/m", "share_of_atoms": 0.353, "formation_energy_eV_per_atom": -3.044, "structure_is_by_analogy": true}, {"formula": "K2TiO3", "space_group": "Cmcm", "share_of_atoms": 0.176, "formation_energy_eV_per_atom": -2.655, "structure_is_from": "the Materials Project"}], "energy_above_that_mixture_meV_per_atom": 13}, "structure": {"cell": {"a": 5.467, "b": 29.401, "c": 5.482}, "sites": [["K", "8c", 0, 0.2077, 0], ["Am", "8c", 0, 0.0717, 0.012], ["Ti", "4a", 0, 0, 0.4914], ["Ti", "8c", 0, 0.1391, 0.503], ["O", "8c", 0, 0.0645, 0.4816], ["O", "8c", 0, 0.1986, 0.4991], ["O", "8d", 0.2364, 0, 0.2127], ["O", "16e", 0.2464, 0.1256, 0.7536]], "relaxed_in": "r²SCAN", "before_relaxation": {"source": "a guess, made by putting other elements into another crystal's structure, with its cell estimated from like compounds, by learned potentials and a fit to DFT's volumes", "space_group": "Fmm2", "cell": {"a": 5.437, "b": 29.591, "c": 5.467}, "sites": [["K", "8c", 0, 0.2078, 0], ["Am", "8c", 0, 0.0719, 0.0185], ["Ti", "4a", 0, 0, 0.4882], ["Ti", "8c", 0, 0.1393, 0.5016], ["O", "8c", 0, 0.0642, 0.4726], ["O", "8c", 0, 0.1985, 0.499], ["O", "8d", 0.2372, 0, 0.2065], ["O", "16e", 0.2482, 0.1256, 0.7467]]}}, "notes_on_the_results": {"notes": ["Through its 12 O, Am shares faces with 5 Am and 8 Ti, and corners with 8 Am. Through its 6 O, Ti1 shares faces with 8 Am, and corners with 6 Ti (Ti–O–Ti 170 to 175°). Through its 6 O, Ti2 shares faces with 4 Am, and corners with 5 Ti (Ti–O–Ti 157 to 175°). That count leaves out K.", "The formation energy is relative to bcc K, distorted double hcp Am (antiferromagnetic in r²SCAN, unlike the real metal), ω-Ti (lower in r²SCAN than its usual form) and O₂ molecules.", "Another structure of this formula, one built by analogy with a form of K₂La₂Ti₃O₁₀, in space group I4/mmm, lies 1 meV per atom above the crystal, which counts as a tie, and has nearly the same volume.", "The relaxed crystal is itself among the listed phases, one built by analogy with a form of K₂Nd₂Ti₃O₁₀.", "The magnetic order is undecided, since the lowest states are too close to rank with confidence.", "The band gap is indirect, from a point near k = (0.91, 1, 0) to a point near k = (0.17, 1, 0). Both edges of the gap belong to the majority spin. The least direct gap within one spin lies at a point near k = (0.14, 0.51, 0). r²SCAN puts the filled 5f levels of americium too high and the empty ones too low, so the real gap may be much wider than r²SCAN's, as it was by 1.5 to 2 eV in our tests of three dioxides. Here k is in the reciprocal axes of the conventional cell."]}, "run_times": {"relaxation_and_ground_state": ["r²SCAN single point, 7 runs (17 atoms, spin-polarised): from 71 s (49 k-points, light settings) to 2.7 min (120 k-points, light settings) on 4 vCPUs (Intel Xeon), summing to 12 min.", "r²SCAN single point, 10 runs (spin-polarised): from 21 s (34 atoms, 30 k-points, light settings) to 2.0 min (34 atoms, 100 k-points) on 16 vCPUs, summing to 10 min.", "r²SCAN relaxation (17 atoms, 81 k-points, spin-polarised, 12 steps): 6.1 min on 16 vCPUs (Intel Xeon).", "r²SCAN single point with band energies, 3 runs (17 atoms, 200 k-points, spin-polarised): from 43 s (bands at 17 k-points) to 52 s (bands at 49 k-points) on 16 vCPUs, summing to 2.5 min.", "r²SCAN single point with band energies (17 atoms, 49 k-points, bands at 17 k-points, spin-polarised): 2.4 min on 4 vCPUs (Intel Xeon).", "r²SCAN+SOC single point with band energies, 2 runs (17 atoms, 49 k-points): 2.5 min (bands at 17 k-points) and 22 min (with a search for the band edges over many further k-points) on 16 vCPUs (Intel Xeon).", "Together these used 13 vCPU-hours."]}}